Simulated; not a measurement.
{"formula": "CrO2", "space_group": "P4_2/mnm", "property": "the elastic constants, and the bulk, shear and Young's moduli, in a hybrid", "method": {"name": "small strains in a hybrid, starting from the crystal as relaxed in B3LYP", "program": "dft", "run_in": "B3LYP", "in_general": "The crystal is strained slightly along each independent direction, in the hybrid that relaxed it and its own magnetic order. Each cell's atoms are relaxed on a coarse k-mesh, and r²SCAN's change of stress on a fine one corrects for that, except in a magnetic or correlated insulator, or where a strain nearly closes r²SCAN's gap. The moduli are Hill's means at 0 K. The DFT code relaxes the crystal and each strained cell's atoms, and gives the stresses. Our own scripts combine them and fit the constants.", "caveats": ["Those differ slightly, which adds to the error of any difference between the runs, and can by itself fail a check."]}, "caution": "Some of these results are doubtful; see the notes after them.", "structure": {"cell": {"a": 4.412, "c": 2.941}, "sites": [["Cr", "2a", 0, 0, 0], ["O", "4f", 0.3, 0.3, 0]], "relaxed_in": "B3LYP", "starting_structure": "a measured one from the Crystallography Open Database"}, "values": {"bulk_modulus_in_GPa": 253, "shear_modulus_in_GPa": 134, "Young's_modulus_in_GPa": 341}, "notes_on_the_results": {"notes": ["The DFT code strained the relaxed crystal in B3LYP. Its largest moment is 1.83 μB. Its stresses are corrected for a coarse k-mesh by runs of r²SCAN. r²SCAN has next to no gap there, so that correction is rough. With unscreened exchange a metal's shear constants may be further off.", "Elastic constants in GPa (atoms relaxed under strains of about 2%, x along a and y in the plane of a and b): C₁₁ = 346, C₁₂ = 217, C₁₃ = 173, C₃₃ = 464, C₄₄ = 140, C₆₆ = 254.", "A polycrystal, by Hill's mean: bulk modulus 253 GPa, shear modulus 134 GPa, Young's modulus 341 GPa, Poisson's ratio 0.28.", "With 490 k-points on the coarse mesh in place of 250, the bulk and shear moduli are 253 and 133 GPa, and single strains' stiffnesses move by up to 2%.", "Held at the hybrid's lattice and not its own, and with its atoms relaxed, r²SCAN gives a bulk modulus of 239 GPa and a shear modulus of 125 GPa."], "on_the_method": {"caveats": ["The DFT code strained the relaxed crystal in B3LYP. Its largest moment is 1.83 μB. Its stresses are corrected for a coarse k-mesh by runs of r²SCAN.", "r²SCAN has next to no gap there, so that correction is rough. With unscreened exchange a metal's shear constants may be further off.", "With 490 k-points on the coarse mesh in place of 250, the bulk and shear moduli are 253 and 133 GPa, and single strains' stiffnesses move by up to 2%."]}}, "run_times": {"this_calculation": ["r²SCAN relaxation in a fixed cell for the elastic constants, 5 runs (6 atoms, 5,175 k-points, spin-polarised): from 45 s to 5.1 min (both of those: 4 steps) on 16 vCPUs, summing to 12 min.", "B3LYP relaxation in a fixed cell for the elastic constants, 5 runs (6 atoms, 250 k-points, spin-polarised): from 55 s (3 steps) to 3.3 min (4 steps) on 16 vCPUs, summing to 10 min.", "r²SCAN single point for the elastic constants, 9 runs (6 atoms, spin-polarised): from 6 s (250 k-points) to 12 s (490 k-points) on 4 vCPUs, summing to 80 s.", "r²SCAN single point for the elastic constants, 5 runs (6 atoms, 5,175 k-points, spin-polarised): 12 to 55 s each on 16 vCPUs, summing to 2.6 min.", "B3LYP single point for the elastic constants, 4 runs (6 atoms, 490 k-points, spin-polarised): 1.8 to 2.0 min each on 16 vCPUs, summing to 7.7 min.", "Together these used 8.7 vCPU-hours."]}}